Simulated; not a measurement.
{"series": "Zn through openings in monolayer 1T-ZrS₂", "what_changes": "the opening", "about": "These values are gathered from the members' own records, and the series may have further members that aren't given here. A pair of members is compared in the methods that have both. The methods disagree on it if two put it in opposite orders, each by more than any stated margin, and it's otherwise too close to tell if one is within that margin. Signs are counted likewise. A percentage is null where the mean size is within the margin. Agreement between methods doesn't show that they're right.", "quantities": [{"quantity": "the barrier for one neutral atom to pass through, from where it lands on the upper face (0 where it falls into the opening; a low one can hide a deep trap, as it leaves out the energy to get away), in eV", "methods_and_checks": ["Plane-wave PAW DFT in our DFT code, on a neutral, free-standing sheet. r²SCAN+rVV10 (in TaS₂ and NbS₂, rev-vdW-DF2) relaxed the minima and paths, which the learned potential PET-MAD-S 1.6 proposed, and the other functionals are single points at its structures. The barriers are unchecked, as we found no measured one for a metal's passage through a known opening. Against related measurements, mostly on supported sheets or bulk crystals, r²SCAN+rVV10 missed two of our marks. Taking a top under the free atom's energy plus 0.3 eV as passable, it gave 4 of 5 reported outcomes (3 of them inferred with DFT's help), but not the only one that was blocked, Au at bilayer silica. For K on graphene it gave a binding 46% (0.46 eV) stronger, and a height just over 7% lower, than those on graphite, against marks of 25% and 7%. It met our marks on 6 bond lengths in graphene's holes (1.2% off on average; 4 are EXAFS fits of N-doped carbon powders) and on adatoms' sites and magnetism (5 of 6 right, but not Co's site). The search can miss a lower path or minimum. A second one, with other random starts and twice the effort, moved 5 of 58 random cases' barriers by over 0.1 eV: one down by 0.4 eV (53%), and four up by 8 to 14%. Another learned potential led DFT to a barrier over 0.1 eV lower in 2 of 27 (by 4 to 5%), and to such a deeper minimum in 1 of 28 (by 7% of its binding). Cells about twice as large moved 10 barriers by 0.05 eV on average (1.5% of their mean, but 45% of the smallest), and their binding energies by up to 7%, though the cases that depend most on the k-mesh weren't among them. In 4 cases VASP, on the same structures, differed by up to 0.02 eV in the barrier (at most 8%) and up to 0.13 eV in the binding energy (29% of that one)."], "members": [{"member": "no defect", "note": "The finer k-mesh moved r²SCAN+rVV10's binding energy from 0.57 to 0.33 eV, so it probably depends on the cell's size too. On that mesh the guest leaves a band partly filled, which at this coverage costs an energy that a lone atom wouldn't pay.", "r²SCAN+rVV10": 2.75, "HSE06+rVV10": 2.71, "rev-vdW-DF2": 2.49, "RPBE": 2.54}, {"member": "one S vacancy in the upper face", "note": "In r²SCAN+rVV10 the cell's moment is 2 μB at the upper landing and 0 at the top, so the barrier assumes that the spin changes freely on the way.", "r²SCAN+rVV10": 1.64, "HSE06+rVV10": 1.86, "rev-vdW-DF2": 1.85, "RPBE": 2.05}, {"member": "two S vacancies, one in each face and as close as they can be", "r²SCAN+rVV10": 0.9, "HSE06+rVV10": 0.86, "rev-vdW-DF2": 0.77, "RPBE": 0.96}], "agreement": {"margin": 0.1, "all methods": {"on_each_member's_sign": {"agree": 3, "disagree": 0}, "on_each_pair's_order": {"agree": 3, "disagree": 0}}, "HSE06+rVV10 against r²SCAN+rVV10": {"on_each_member's_sign": {"agree": 3, "disagree": 0}, "on_each_pair's_order": {"agree": 3, "disagree": 0}, "mean_difference": 0.0467, "mean_absolute_difference_as_percent_of_the_mean_size": 5.7, "mean_absolute_difference_in_changes_between_members_as_percent_of_their_mean_size": 14.1}, "rev-vdW-DF2 against r²SCAN+rVV10": {"on_each_member's_sign": {"agree": 3, "disagree": 0}, "on_each_pair's_order": {"agree": 3, "disagree": 0}, "mean_difference": -0.06, "mean_absolute_difference_as_percent_of_the_mean_size": 11.3, "mean_absolute_difference_in_changes_between_members_as_percent_of_their_mean_size": 25.4}, "RPBE against r²SCAN+rVV10": {"on_each_member's_sign": {"agree": 3, "disagree": 0}, "on_each_pair's_order": {"agree": 3, "disagree": 0}, "mean_difference": 0.0867, "mean_absolute_difference_as_percent_of_the_mean_size": 12.9, "mean_absolute_difference_in_changes_between_members_as_percent_of_their_mean_size": 33.5}}}, {"quantity": "the atom's binding energy in the deepest minimum that was found at the opening with the sheet's atoms in their places, from the free atom (positive where it binds), in eV", "methods_and_checks": ["Plane-wave PAW DFT in our DFT code, on a neutral, free-standing sheet. r²SCAN+rVV10 (in TaS₂ and NbS₂, rev-vdW-DF2) relaxed the minima and paths, which the learned potential PET-MAD-S 1.6 proposed, and the other functionals are single points at its structures. The barriers are unchecked, as we found no measured one for a metal's passage through a known opening. Against related measurements, mostly on supported sheets or bulk crystals, r²SCAN+rVV10 missed two of our marks. Taking a top under the free atom's energy plus 0.3 eV as passable, it gave 4 of 5 reported outcomes (3 of them inferred with DFT's help), but not the only one that was blocked, Au at bilayer silica. For K on graphene it gave a binding 46% (0.46 eV) stronger, and a height just over 7% lower, than those on graphite, against marks of 25% and 7%. It met our marks on 6 bond lengths in graphene's holes (1.2% off on average; 4 are EXAFS fits of N-doped carbon powders) and on adatoms' sites and magnetism (5 of 6 right, but not Co's site). The search can miss a lower path or minimum. A second one, with other random starts and twice the effort, moved 5 of 58 random cases' barriers by over 0.1 eV: one down by 0.4 eV (53%), and four up by 8 to 14%. Another learned potential led DFT to a barrier over 0.1 eV lower in 2 of 27 (by 4 to 5%), and to such a deeper minimum in 1 of 28 (by 7% of its binding). Cells about twice as large moved 10 barriers by 0.05 eV on average (1.5% of their mean, but 45% of the smallest), and their binding energies by up to 7%, though the cases that depend most on the k-mesh weren't among them. In 4 cases VASP, on the same structures, differed by up to 0.02 eV in the barrier (at most 8%) and up to 0.13 eV in the binding energy (29% of that one)."], "members": [{"member": "no defect", "note": "The finer k-mesh moved r²SCAN+rVV10's binding energy from 0.57 to 0.33 eV, so it probably depends on the cell's size too. On that mesh the guest leaves a band partly filled, which at this coverage costs an energy that a lone atom wouldn't pay.", "r²SCAN+rVV10": 0.33, "HSE06+rVV10": 0.07, "rev-vdW-DF2": -0.05, "RPBE": -0.39}, {"member": "one S vacancy in the upper face", "r²SCAN+rVV10": 1.08, "HSE06+rVV10": 1.08, "rev-vdW-DF2": 0.87, "RPBE": 0.39}, {"member": "two S vacancies, one in each face and as close as they can be", "r²SCAN+rVV10": 1.17, "HSE06+rVV10": 1.0, "rev-vdW-DF2": 0.85, "RPBE": 0.37}], "agreement": {"margin": 0.1, "all methods": {"on_each_member's_sign": {"agree": 2, "disagree": 1}, "on_each_pair's_order": {"agree": 2, "disagree": 0, "too_close_to_tell": 1}}, "HSE06+rVV10 against r²SCAN+rVV10": {"on_each_member's_sign": {"agree": 2, "disagree": 0, "too_close_to_tell": 1}, "on_each_pair's_order": {"agree": 2, "disagree": 0, "too_close_to_tell": 1}, "mean_difference": -0.143, "mean_absolute_difference_as_percent_of_the_mean_size": 16.7, "mean_absolute_difference_in_changes_between_members_as_percent_of_their_mean_size": 31.0}, "rev-vdW-DF2 against r²SCAN+rVV10": {"on_each_member's_sign": {"agree": 2, "disagree": 0, "too_close_to_tell": 1}, "on_each_pair's_order": {"agree": 2, "disagree": 0, "too_close_to_tell": 1}, "mean_difference": -0.303, "mean_absolute_difference_as_percent_of_the_mean_size": 35.3, "mean_absolute_difference_in_changes_between_members_as_percent_of_their_mean_size": 20.2}, "RPBE against r²SCAN+rVV10": {"on_each_member's_sign": {"agree": 2, "disagree": 1}, "on_each_pair's_order": {"agree": 2, "disagree": 0, "too_close_to_tell": 1}, "mean_difference": -0.737, "mean_absolute_difference_as_percent_of_the_mean_size": 85.7, "mean_absolute_difference_in_changes_between_members_as_percent_of_their_mean_size": 13.1}}}]}